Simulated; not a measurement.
{"formula": "CrPd3Au2", "space_group": "Cmmm", "property": "relaxed structure and formation energy", "method": {"name": "r²SCAN", "program": "dft", "known_error": "On magnetic metals in our tests, it missed measured formation enthalpies by 0.08 eV per atom and volumes by 2% on average. Its competing phases and elements may have used any of our builds. Put on one zero, their energies agreed within 0.13 meV per atom in nine of ten, but about one magnetic run in fifty ended in another state."}, "notes": ["A learned potential took the relaxation's first steps, and DFT finished it. No distortion of lower symmetry was looked for, except any that an order of spins or orbitals brings, so the crystal may be unstable against one.", "The values with spin–orbit coupling rest on a further run, with no atom moved and the spins started along c. All the others leave it out.", "The hull is built from a list of measured and predicted phases of these elements, in the same method. Most of those were relaxed by a learned potential and then loosely by DFT, which in a few left the potential's cell as it was.", "In our tests the cohesive energies of 22 transition metals missed by 0.4 eV per atom on average, and a compound carries its elements' errors in proportion.", "The states at the Fermi level are averaged over about 0.1 eV.", "A label such as Pd1 counts that element's sites, in the structure's order.", "The formation energy is relative to antiferromagnetic bcc Cr, fcc Pd (ferromagnetic in r²SCAN, unlike the real metal; the moments lower that metal by about 10 meV per Pd atom) and fcc Au.", "r²SCAN puts the magnetic metals Cr, Fe and Co too low in energy beside many of their compounds, so one that has been made can seem unstable, most of all where that element is among its competing phases. In our tests, the formation energies of CoSb, Co₂P, Zr₂Co, HfCo₂, FeGe, FeSi and Cr₃Si lay about 0.1 to 0.2 eV per atom above measured ones, but those of Pt's alloys with Cr or Fe (CrPt₃, FePt, FePt₃ and Fe₃Pt) lay about as far below.", "r²SCAN can give a metal moments that are too large, or that the real one lacks, and can choose the wrong order."], "values": {"formation_energy_eV_per_atom": -0.148, "energy_above_hull_meV_per_atom": 16, "cohesive_energy_eV_per_atom": 3.92, "band_gap_eV": 0.0, "states_at_fermi_level_per_eV_per_atom": 0.64, "unenhanced_sommerfeld_coefficient_mJ_per_K2_per_mol_of_atoms": 1.51, "density_g_per_cm3": 13.53, "volume_Å3_per_atom": 15.65, "magnetic_order": "antiferromagnetic", "kind_of_order_is_decided_in_this_method": true, "net_moment_μB_per_formula_unit": 0.0, "formation_energy_with_spin_orbit_eV_per_atom": -0.153, "band_gap_with_spin_orbit_eV": 0.0, "states_at_fermi_level_with_spin_orbit_per_eV_per_atom": 0.67, "dimensions_of_bonding": 3, "is_polar": false, "nearest_neighbours_Å": {"Cr–Pd": 2.7, "Pd–Au": 2.74, "Au–Au": 2.82}, "neighbours": {"Cr": "8 Pd (2 at 2.70, 4 at 2.71 and 2 at 2.75 Å), 2 Au at 2.83 Å and 2 Cr at 2.87 Å [cuboctahedron]", "Pd1": "2 Cr at 2.75 Å, 6 Au (2 at 2.76, 2 at 2.82 and 2 at 2.84 Å) and 4 Pd at 2.87 Å [cuboctahedron]", "Pd2": "3 Cr (1 at 2.70 and 2 at 2.71 Å), 5 Au at 2.74 to 2.90 Å and 4 Pd (2 at 2.80 and 2 at 2.87 Å) [cuboctahedron]", "Au1": "8 Pd (4 at 2.74 and 4 at 2.76 Å) and 4 Cr at 2.83 Å [cuboctahedron]", "Au2": "8 Pd (4 at 2.82 and 4 at 2.90 Å) and 4 Au at 2.85 Å [cuboctahedron]", "Au3": "4 Au (2 at 2.82 and 2 at 2.85 Å) and 8 Pd (4 at 2.84 and 4 at 2.87 Å) [cuboctahedron]"}, "lowest_mixture_of_other_formulas": [{"formula": "CrPd2Au", "space_group": "P4/mmm", "share_of_atoms": 0.667, "formation_energy_eV_per_atom": -0.19, "structure_is_from": "Alexandria"}, {"formula": "PdAu", "space_group": "I4_1/amd", "share_of_atoms": 0.333, "formation_energy_eV_per_atom": -0.111, "structure_is_from": "our own calculations"}], "energy_above_that_mixture_meV_per_atom": 16}, "structure": {"cell": {"a": 4.017, "b": 12.073, "c": 7.743}, "sites": [["Cr", "4i", 0, 0.1654, 0], ["Pd", "4k", 0, 0, 0.2437], ["Pd", "8n", 0, 0.3307, 0.2349], ["Au", "2b", 0.5, 0, 0], ["Au", "2c", 0.5, 0, 0.5], ["Au", "4j", 0, 0.1678, 0.5]], "relaxed_in": "r²SCAN", "before_relaxation": {"source": "a calculated one from the Alexandria database", "space_group": "Cmmm", "cell": {"a": 4.082, "b": 12.249, "c": 7.702}, "sites": [["Cr", "4i", 0, 0.1613, 0], ["Pd", "4k", 0, 0, 0.2439], ["Pd", "8n", 0, 0.3285, 0.2308], ["Au", "2b", 0.5, 0, 0], ["Au", "2c", 0.5, 0, 0.5], ["Au", "4j", 0, 0.1677, 0.5]]}}, "notes_on_the_results": {"notes": ["Another structure of this formula, one built by analogy with a form of TiPd₃Au₂, in space group Cmmm too but with its atoms arranged differently, lies 14 meV per atom below the crystal. That structure has a formation energy of −0.161 eV per atom and 15.7 Å³ per atom, and is listed with 6 atoms in its primitive cell. On its own mesh of k-points, that structure's gap is zero in r²SCAN."]}, "run_times": {"relaxation_and_ground_state": ["The learned potential PET-OMat, first guess at the structure, which DFT may not use (12 atoms): 8 s on 4 vCPUs (AMD EPYC).", "r²SCAN single point, 4 runs (12 atoms, spin-polarised): from 21 s to 48 s (both of those: 162 k-points, light settings) on 4 vCPUs (Intel Xeon), summing to 1.9 min.", "r²SCAN single point, 13 runs (spin-polarised): from 16 s (24 atoms, 96 k-points, light settings) to 1.7 min (24 atoms, 288 k-points) on 16 vCPUs, summing to 8.8 min.", "r²SCAN relaxation, 3 runs (spin-polarised): from 32 s (12 atoms, 216 k-points, 5 steps) to 2.2 min (24 atoms, 135 k-points, 6 steps) on 16 vCPUs (Intel Xeon), summing to 4.5 min.", "r²SCAN single point with band energies (24 atoms, 288 k-points, bands at 119 k-points, spin-polarised): 1.8 min on 16 vCPUs (Intel Xeon).", "r²SCAN single point with density of states (24 atoms, 48 k-points, 384-point k-mesh for the density of states, spin-polarised): 79 s on 16 vCPUs (Intel Xeon).", "r²SCAN+SOC single point with density of states (24 atoms, 48 k-points, 384-point k-mesh for the density of states): 3.3 min on 16 vCPUs (Intel Xeon).", "Together these used 5.4 vCPU-hours."]}}